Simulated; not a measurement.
{"material": "amorphous Sb₄₆Se₅₄", "family": "selector and phase-change alloys", "design": {"base": "Se", "second": "Sb", "second_percent": 46, "third": null, "third_percent": 0, "fourth": null, "fourth_percent": 0}, "nominal_atomic_percent": {"Sb": 46.0, "Se": 54.0}, "method": "One cell of this glass, which learned potentials quenched from the melt and DFT then relaxed. One cell's values scatter about the glass's. The melts were cooled under a load, which was chosen to bring six trial glasses near their measured densities. So fast a quench leaves more disorder than a real glass has, and the composition may really crystallise or unmix. VASP then calculated the cells in r²SCAN+rVV10 at one k-point, without spin. A cell counts as relaxed if no force is over 0.15 eV/Å. A learned potential proposes how the ions follow a strain or a field, and directions in which it slides are pinned. That can leave one cell's modulus a fifth too high. The moduli are Voigt's averages, an upper bound. Neighbours are counted within 0.4 Å of the sum of their covalent radii but not across four-membered rings, and their means are over the atoms. The mean bond length averages each kind of bond's median. The formation energy is from the elements' crystals and molecules, whose runs had their own cutoff and k-meshes, with no correction. The electrons' responses are plain r²SCAN's. The spectrum is of independent electrons on a finer mesh, with the empty bands raised by HSE06's shift. Tauc's line is fitted where α is 100,000 to 400,000 per cm. The index is at 1550 nm, from that spectrum alone. The index leaves out the defects' absorption, below the Tauc gap or under 0.25 eV in r²SCAN. A nearly gapless cell's index can be a fifth from the others'.", "check_against_measurements": {"summary": "Against measurements on chalcogenide films and glasses, this method's mean error, and its root-mean-square error in a change, were: density 3% low and 4% (32 cases, and 1 with no value); Young's modulus 14% low and 20% (32 cases); index 7% high and 11% (18 cases); dielectric constant κ 4% high and 24% (8 cases, and 2 with no value); Tauc gap 22% low and 29% (27 cases). Over amorphous materials of all sorts, they were 1% high and 2% for 50 bond lengths, and 1% high and 13% for 53 coordination numbers. Between like materials the Tauc gap did no better than predicting no change. There were too few cases to judge dielectric constant κ. No formation energy or thermal conductivity was compared.", "properties": {"density": {"bar": "met", "least_change_taken_as_resolved": "10%"}, "Young's modulus": {"bar": "missed, with an error in a change of 20%, against a bar of 13% and 44% for predicting no change", "least_change_taken_as_resolved": "22%"}, "refractive index": {"bar": "missed, with an error in a change of 11%, against a bar of 3.5% and 22% for predicting no change", "least_change_taken_as_resolved": "13%"}, "mean bond length": {"bar": "missed, with an error in a change of 2.7% among films, against a bar of 2% and 22% for predicting no change", "least_change_taken_as_resolved": "4%"}, "mean coordination number": {"bar": "missed, with an error in a change of 13% (15% among films), against a bar of 10% and 69% for predicting no change", "least_change_taken_as_resolved": "17%"}}, "failed": {"Tauc gap, between like materials": "an error in a change of 29%, against a bar of 9% and 24% for predicting no change"}}, "atoms_in_the_cell": {"Sb": 46, "Se": 54}, "density_g_per_cm3": 5.384, "youngs_modulus_gpa": 20.305, "mean_coordination": 2.62, "mean_bond_length_angstrom": 2.688, "formation_energy_ev_per_atom": -0.154, "static_dielectric_constant": 28.729, "refractive_index": 3.787, "tauc_gap_ev": 0.955, "bulk_modulus_gpa": 18.514, "shear_modulus_gpa": 7.707, "electronic_dielectric_constant": 13.09, "hse06_gap_between_levels_at_gamma_ev": 0.763, "failures": [], "structure_from_the_learned_potential": {"cubic_cell_side_angstrom": 14.407, "positions_angstrom": {"Sb": [[8.681, 13.464, 1.763], [4.571, 4.343, 9.845], [11.465, 6.27, 0.627], [12.969, 9.973, 8.041], [12.938, 8.289, 13.552], [13.141, 13.052, 3.244], [2.629, 13.772, 8.144], [4.957, 12.614, 14.345], [0.588, 5.355, 2.256], [10.861, 11.234, 10.998], [1.58, 11.232, 5.523], [6.116, 6.628, 5.887], [3.441, 2.434, 6.503], [5.439, 4.993, 1.229], [0.144, 4.626, 9.226], [8.855, 3.649, 8.387], [1.614, 1.936, 12.02], [7.99, 8.596, 9.058], [2.065, 5.02, 6.452], [0.082, 12.115, 0.018], [7.891, 8.943, 1.484], [12.861, 1.385, 2.18], [12.707, 1.192, 10.181], [8.692, 1.829, 4.495], [7.934, 1.11, 9.572], [1.694, 8.338, 9.89], [2.574, 8.163, 3.732], [6.167, 11.943, 6.621], [9.444, 5.734, 3.706], [10.998, 12.89, 6.613], [2.764, 6.407, 13.307], [4.558, 10.63, 9.984], [8.123, 12.296, 10.484], [12.273, 2.436, 5.986], [8.331, 9.678, 5.16], [2.435, 1.937, 2.267], [14.162, 8.465, 4.604], [13.237, 9.969, 1.463], [11.968, 13.277, 13.285], [7.208, 1.339, 13.212], [10.806, 11.393, 0.792], [1.435, 13.22, 2.277], [11.92, 5.7, 8.776], [8.047, 6.425, 12.699], [5.423, 0.003, 3.621], [2.219, 10.451, 13.18]], "Se": [[0.368, 6.526, 11.129], [7.207, 1.429, 2.264], [11.477, 10.374, 5.918], [13.968, 1.966, 7.968], [8.457, 11.545, 7.923], [10.326, 3.394, 3.041], [6.636, 0.079, 5.947], [3.412, 6.222, 8.366], [9.676, 9.491, 13.802], [5.799, 1.442, 11.047], [2.971, 3.904, 0.581], [4.595, 2.6, 4.164], [0.973, 7.853, 0.18], [4.482, 7.349, 0.685], [6.213, 8.528, 4.05], [3.683, 5.809, 4.488], [10.37, 5.285, 12.823], [8.116, 6.328, 1.377], [6.881, 11.944, 2.811], [8.819, 7.541, 6.634], [10.119, 14.098, 3.934], [2.61, 10.995, 2.88], [5.606, 3.324, 7.683], [2.637, 2.586, 9.663], [13.989, 7.68, 7.17], [11.102, 0.88, 0.311], [3.083, 9.209, 6.061], [12.023, 12.768, 9.166], [6.276, 4.504, 13.167], [7.579, 6.07, 10.031], [9.888, 9.18, 3.124], [11.204, 8.96, 9.712], [7.281, 4.659, 4.616], [1.608, 11.47, 8.309], [4.439, 0.686, 0.116], [6.766, 10.183, 11.365], [0.711, 3.218, 3.882], [13.79, 3.349, 11.502], [3.073, 13.387, 5.589], [7.356, 13.066, 13.383], [3.552, 12.474, 12.035], [10.118, 1.492, 7.155], [5.681, 9.085, 7.962], [10.803, 3.695, 10.027], [0.503, 14.27, 10.955], [0.424, 1.284, 0.475], [13.413, 13.72, 5.778], [11.696, 4.931, 6.325], [3.723, 8.262, 11.624], [5.233, 13.014, 8.865], [12.961, 6.496, 3.468], [0.431, 10.232, 11.381], [9.459, 1.079, 11.676], [13.319, 4.411, 0.497]]}}, "structure_relaxed_by_dft": {"cubic_cell_side_angstrom": 14.491, "positions_angstrom": {"Sb": [[8.796, 13.472, 1.751], [4.521, 4.343, 9.799], [11.543, 6.535, 0.475], [13.147, 9.933, 8.024], [13.227, 8.411, 13.464], [13.215, 13.049, 3.294], [2.829, 13.688, 8.503], [4.882, 13.286, 0.061], [0.381, 5.286, 2.259], [11.082, 11.392, 11.149], [1.674, 11.169, 5.827], [6.329, 6.883, 6.012], [3.33, 2.344, 6.494], [5.489, 5.005, 1.139], [0.044, 4.787, 9.272], [8.854, 3.657, 8.247], [1.426, 2.087, 12.044], [8.173, 8.667, 9.117], [2.104, 5.012, 6.285], [0.376, 12.137, 14.374], [8.046, 8.817, 1.365], [12.747, 1.284, 2.162], [12.7, 1.298, 9.986], [8.644, 1.711, 4.559], [7.962, 1.188, 9.649], [1.749, 8.311, 10.078], [2.531, 8.132, 3.695], [6.241, 11.85, 7.004], [9.421, 5.644, 3.78], [11.151, 12.941, 6.74], [2.884, 6.41, 13.333], [4.743, 10.674, 10.414], [8.328, 12.398, 10.716], [12.294, 2.476, 5.839], [8.176, 10.164, 4.739], [2.28, 1.907, 1.976], [14.178, 8.557, 4.521], [13.472, 10.079, 1.341], [11.855, 13.372, 13.331], [7.306, 1.62, 13.292], [10.979, 11.434, 0.762], [1.458, 13.227, 2.331], [11.867, 5.857, 8.66], [8.036, 6.525, 12.632], [5.371, 14.317, 3.917], [2.521, 10.347, 13.679]], "Se": [[0.362, 6.496, 11.33], [7.108, 1.132, 2.335], [11.533, 10.448, 6.006], [14.014, 2.144, 7.854], [8.61, 11.582, 8.164], [10.259, 3.283, 3.077], [6.769, 14.402, 6.094], [3.373, 6.16, 8.281], [9.842, 9.476, 13.897], [5.834, 1.549, 11.152], [2.806, 4.128, 0.56], [4.543, 2.36, 4.2], [1.069, 7.849, 0.173], [4.648, 7.394, 0.575], [6.215, 8.603, 4.01], [3.668, 5.803, 4.378], [10.483, 5.628, 12.708], [8.2, 6.151, 1.38], [7.049, 11.687, 2.783], [8.772, 7.76, 6.671], [10.142, 14.105, 4.012], [2.661, 11.152, 3.251], [5.514, 3.104, 7.73], [2.524, 2.63, 9.726], [14.059, 7.652, 7.018], [10.867, 0.837, 0.344], [3.106, 9.042, 6.09], [12.273, 12.793, 9.236], [6.245, 4.584, 13.127], [7.613, 6.124, 10.053], [9.945, 9.1, 3.135], [11.542, 8.924, 9.772], [7.242, 4.725, 4.782], [1.989, 11.3, 8.617], [4.272, 1.24, 14.236], [7.028, 10.292, 11.67], [0.563, 3.083, 3.81], [13.64, 3.443, 11.403], [3.177, 13.338, 5.938], [7.327, 13.401, 13.578], [3.615, 12.533, 12.407], [10.142, 1.538, 7.137], [5.725, 9.187, 8.267], [10.726, 3.875, 9.976], [0.305, 14.48, 10.988], [0.2, 1.25, 0.386], [13.511, 13.842, 5.776], [11.7, 4.961, 6.216], [3.983, 8.023, 11.435], [5.423, 13.116, 9.174], [12.9, 6.659, 3.375], [0.866, 10.265, 11.693], [9.476, 1.467, 11.739], [13.173, 4.446, 0.463]]}}, "run_times": ["melt and quench on a learned NEP in LAMMPS, and an anneal on PET-MAD-S 1.6, 6 runs (100 atoms): 689 to 873 s each on 4 vCPUs (Intel Xeon).", "r²SCAN+rVV10 relaxation in VASP, 6 runs (100 atoms): 651 to 1,660 s each on 16 vCPUs (AMD EPYC, Intel Xeon).", "r²SCAN response to a field in VASP, 4 runs (100 atoms): 1,542 to 2,703 s each on 16 vCPUs (AMD EPYC).", "r²SCAN+rVV10 force constants in VASP, 4 runs (100 atoms): 620 to 738 s each on 16 vCPUs (AMD EPYC, Intel Xeon).", "r²SCAN+rVV10 elastic constants in VASP, 6 runs (100 atoms): 554 to 1,279 s each on 16 vCPUs (AMD EPYC).", "HSE06 levels in VASP, 4 runs (100 atoms): 169 to 247 s each on 16 vCPUs (AMD EPYC, Intel Xeon).", "r²SCAN optical spectrum in VASP, 4 runs (100 atoms): 412 to 584 s each on 16 vCPUs (AMD EPYC, Intel Xeon)."]}